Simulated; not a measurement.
{"formula": "Y2GaSbO7", "space_group": "Imma", "property": "lattice thermal conductivity", "of": {"temperature_K": 300}, "method": {"name": "the phonons' Boltzmann equation with three-phonon, four-phonon and isotope scattering, and wave-like tunnelling between branches, on forces from r²SCAN", "program": "The DFT code, phono3py 4.13 and FourPhonon 1.3, with our own scripts for the force constants", "known_error": "In our test of r²SCAN near 300 K on 7 crystals with such strongly damped phonons, it was typically a factor of 1.4 from the measured value, and mostly too low."}, "notes": ["The crystal is taken as perfectly ordered, and any mixing of its elements on one kind of site, as in a solid solution, would usually lower the conductivity, and greatly if their masses differ widely.", "The conductivity is a mean over directions, for the perfect lattice as it is at 0 K, whether or not that survives to this temperature.", "The force constants were fitted to the forces in 64 randomly displaced supercells, with Born charges found by perturbation theory with r²SCAN.", "The strongest bonds set the cubic forces' share, which says little of a loosely held atom.", "The carriers' medians are weighted by the heat that each mode carries, and that of the free path needn't be the product of the other two. These medians follow whichever modes still carry the heat, so more scattering can raise them.", "Branches are counted from the lowest at each wavevector.", "The phonons' mesh has 250 wavevectors, and a listed mode's share of the heat is that of all its equivalent wavevectors together. The modes nearest Γ also stand for the longer waves that the mesh misses, so their shares, and those of the lowest frequencies, depend on the mesh.", "Tunnelling between branches is in the conductivity, and is left out of the shares of the heat and of the medians.", "An element's sites are numbered in the order in which the structure lists them.", "Wavevectors q are in the reciprocal axes of the conventional cell.", "The values leave out spin–orbit coupling.", "The remaining notes are on the crystal's structure and ground state.", "The gap in r²SCAN is typically 20 to 30% too narrow, by our tests."], "caution": "Some of these results are doubtful; see the notes after them.", "structure": {"cell": {"a": 7.149, "b": 7.274, "c": 10.174}, "sites": [["Y", "4a", 0, 0, 0], ["Y", "4c", 0.25, 0.25, 0.25], ["Ga", "4d", 0.25, 0.25, 0.75], ["Sb", "4b", 0, 0, 0.5], ["O", "4e", 0, 0.25, 0.1263], ["O", "4e", 0, 0.25, 0.4194], ["O", "4e", 0, 0.25, 0.8331], ["O", "16j", 0.2046, 0.0391, 0.6257]], "relaxed_in": "r²SCAN", "starting_structure": "a guess, made by putting other elements into another crystal's structure, and relaxing or resizing it with learned potentials"}, "values": {"conductivity_W_per_m_K": 3.1, "conductivity_by_axis_W_per_m_K": null, "isotopically_pure_conductivity_W_per_m_K": 3.1, "conductivity_in_100_nm_grains_W_per_m_K": 2.4, "frequency_below_which_heat_is_carried_in_100_nm_grains_cm-1": {"50%": 81, "90%": 327}, "percent_of_heat_by_the_lowest_three_branches_in_100_nm_grains": 43, "lattice_thermal_diffusivity_mm2_per_s": 1.2, "isochoric_heat_capacity_MJ_per_m3_K": 2.64, "heat_carriers": {"median_free_path_nm": 24, "median_speed_km_per_s": 3.8, "median_lifetime_ps": 6.5, "percent_of_heat_capacity_that_carries_half_the_heat": 0.31}, "frequency_below_which_heat_is_carried_cm-1": {"50%": 67, "90%": 254}, "percent_of_heat_by_frequency_cm-1": {"0 to 50": 38, "50 to 100": 35, "100 to 150": 10, "150 to 200": 4, "200 to 250": 3, "250 to 300": 2, "300 to 350": 2, "350 to 400": 1, "over 400": 5}, "percent_of_heat_by_branch": {"1": 9, "2": 31, "3": 8, "4": 25, "5": 4, "6": 1, "7 to 66": 22}, "modes_that_carry_the_most_heat": [{"branch": 4, "at": "q = (0, 0, 1/5)", "equivalent_wavevectors": 2, "frequency_cm-1": 49, "speed_km_per_s": 7.3, "lifetime_ps": 28, "percent_of_heat": 9.4}, {"branch": 2, "at": "q = (0, 1/5, 0)", "equivalent_wavevectors": 2, "frequency_cm-1": 39, "speed_km_per_s": 4.1, "lifetime_ps": 43, "percent_of_heat": 7.4}, {"branch": 2, "at": "q = (0, 1/5, 1/5)", "equivalent_wavevectors": 4, "frequency_cm-1": 47, "speed_km_per_s": 4.0, "lifetime_ps": 20, "percent_of_heat": 5.0}, {"branch": 4, "at": "q = (1/5, 0, 0)", "equivalent_wavevectors": 2, "frequency_cm-1": 69, "speed_km_per_s": 7.1, "lifetime_ps": 9.2, "percent_of_heat": 4.9}, {"branch": 4, "at": "q = (0, 1/5, 0)", "equivalent_wavevectors": 2, "frequency_cm-1": 67, "speed_km_per_s": 7.0, "lifetime_ps": 9.2, "percent_of_heat": 4.6}, {"branch": 1, "at": "q = (0, 1/5, 1/5)", "equivalent_wavevectors": 4, "frequency_cm-1": 47, "speed_km_per_s": 3.8, "lifetime_ps": 17, "percent_of_heat": 3.9}, {"branch": 2, "at": "q = (1/5, 0, 1/5)", "equivalent_wavevectors": 4, "frequency_cm-1": 47, "speed_km_per_s": 3.8, "lifetime_ps": 15, "percent_of_heat": 3.5}, {"branch": 2, "at": "q = (0, 0, 1/5)", "equivalent_wavevectors": 2, "frequency_cm-1": 27, "speed_km_per_s": 4.0, "lifetime_ps": 34, "percent_of_heat": 3.5}], "heat_capacity_weighted_anharmonic_linewidth_percent_of_frequency": 4.8, "cubic_forces_at_classical_thermal_displacements_percent_of_harmonic": 14, "four_phonon_percent_of_heat_carrying_phonons_scattering": 12, "tunnelling_percent_of_conductivity": 20}, "ground_state": {"method": "r²SCAN", "program": "dft", "energy_above_hull_meV_per_atom": 2, "magnetic_order": "none"}, "notes_on_the_results": {"notes": ["The values by direction aren't settled, since the mesh of phonons is too coarse for them.", "The conductivity would be 12% higher without four-phonon scattering, and unchanged in the relaxation-time approximation.", "Our own correction for the longest sound waves, which phono3py's mesh samples poorly, gives 16% of the conductivity.", "The grains' walls are taken to scatter every phonon. The conductivity in grains includes 0.63 W/(m K) of tunnelling, which was calculated again with the walls' scattering added to the modes' widths.", "Tunnelling isn't calculated again for the mean values without four-phonon scattering and with one isotope of each element, but is held at 0.63 W/(m K).", "By the fitted force constants, the lowest optical mode at Γ is 38 cm⁻¹, with 97% of its kinetic energy on Y (84% on Y1 and 13% on Y2); and the lowest mode of the waves that double the cell, at q = (1/2, 0, 1/2), is 39 cm⁻¹, with 97% of its kinetic energy on Y (93% on Y1). Under 40 cm⁻¹ the fit can be off by tens of cm⁻¹, and can hide a weak instability. A mode can be low because its atoms are heavy, so these shares needn't show which atom is held most loosely.", "At 300 K its phonons are strongly damped. Heat then also shifts their frequencies, which is left out, and can change the value by a third or more.", "A separate calculation of its harmonic spectrum, by frozen waves, found no imaginary mode at its own wavevectors."]}, "run_times": {"this_property": ["Drawing of randomly displaced supercells: 2 s on 4 vCPUs (AMD EPYC).", "r²SCAN single point, 42 runs: from 7 s (110 atoms, 2 k-points) to 28 s (110 atoms, 2×2×2 k-mesh) on 16 vCPUs (AMD EPYC), summing to 9.1 min.", "r²SCAN single point, 26 runs: from 16 s (66 atoms, 4 k-points) to 33 s (88 atoms, 2 k-points) on 4 vCPUs (AMD EPYC), summing to 9.7 min.", "r²SCAN DFPT permittivity and Born charges with their ground state (22 atoms, 48 k-points, further k-points of its own for the field's response): 23 s on 16 vCPUs (AMD EPYC).", "phono3py and FourPhonon, phonon Boltzmann transport with three-phonon scattering and randomly sampled four-phonon processes, after a fit of force constants to given forces (22 atoms, 250 three-phonon q-points): 6.3 min on 16 vCPUs (AMD EPYC).", "Together these used 4.9 vCPU-hours."]}}